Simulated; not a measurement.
{"formula": "MgZnS2", "space_group": "Pna2_1", "property": "infrared spectrum", "method": {"name": "r²SCAN, from the harmonic vibrations at Γ and the Born charges", "program": "dft", "known_error": "In our tests of r²SCAN on 200 measured infrared and Raman lines of 41 crystals, half of the frequencies were within 1.6% and nine in ten within 7%, soft ones worst, but no intensity was compared with a measurement."}, "notes": ["By symmetry, the optical modes are 12A2, seen in Raman spectra alone; and 11A1 + 11B1 + 11B2, seen in both Raman and infrared spectra.", "Only a few kinds of bond are examined in naming a mode's motion, so it may also stretch others.", "The lines are at their harmonic, transverse frequencies. Stability away from Γ wasn't calculated. Intensities are areas, averaged over directions and for a mole of the formula as it's written. A relative one has the largest as 100, and is null where symmetry forbids the line. Brackets give the direction of the field that is absorbed. Only the main shares of the kinetic energy are given.", "The remaining notes are on the crystal's structure and ground state.", "The gap in r²SCAN is typically 20 to 30% too narrow, by our tests."], "structure": {"cell": {"a": 6.774, "b": 7.842, "c": 6.363}, "sites": [["Mg", "4a", 0.0871, 0.1236, 0], ["Zn", "4a", 0.0802, 0.6258, 0.0021], ["S", "4a", 0.0743, 0.6183, 0.3703], ["S", "4a", 0.091, 0.1321, 0.3857]], "relaxed_in": "r²SCAN", "starting_structure": "a calculated one from the Alexandria database"}, "values": {"infrared_active_lines": 33, "strongest_line_cm-1": 294, "its_intensity_km_per_mol": 277, "total_intensity_km_per_mol": 1326, "highest_polar_longitudinal_frequency_cm-1": 406, "lines": [{"frequency_cm-1": 75, "symmetry": "B1 (∥ a)", "relative_intensity": 0, "raman_active": true, "kinetic_energy": "Zn 53%, S 33%"}, {"frequency_cm-1": 76, "symmetry": "A1 (∥ c)", "relative_intensity": 0, "raman_active": true, "kinetic_energy": "Zn 61%, S 30%"}, {"frequency_cm-1": 77, "symmetry": "A2", "relative_intensity": null, "raman_active": true, "kinetic_energy": "Zn 53%, S 34%"}, {"frequency_cm-1": 92, "symmetry": "A2", "relative_intensity": null, "raman_active": true, "kinetic_energy": "Zn 79%, S 20%"}, {"frequency_cm-1": 103, "symmetry": "A1 (∥ c)", "relative_intensity": 0, "raman_active": true, "kinetic_energy": "Zn 69%, S 21%"}, {"frequency_cm-1": 106, "symmetry": "B1 (∥ a)", "relative_intensity": 0, "raman_active": true, "kinetic_energy": "Zn 58%, S 27%, Mg 15%"}, {"frequency_cm-1": 108, "symmetry": "B2 (∥ b)", "relative_intensity": 0, "raman_active": true, "kinetic_energy": "Zn 65%, S 24%"}, {"frequency_cm-1": 116, "symmetry": "A1 (∥ c)", "relative_intensity": 0, "raman_active": true, "kinetic_energy": "S 45%, Mg 39%, Zn 16%"}, {"frequency_cm-1": 121, "symmetry": "B2 (∥ b)", "relative_intensity": 0, "raman_active": true, "kinetic_energy": "Zn 77%"}, {"frequency_cm-1": 126, "symmetry": "A2", "relative_intensity": null, "raman_active": true, "kinetic_energy": "S 39%, Mg 37%, Zn 24%"}, {"frequency_cm-1": 133, "symmetry": "A2", "relative_intensity": null, "raman_active": true, "kinetic_energy": "Zn 46%, S 28%, Mg 25%"}, {"frequency_cm-1": 135, "symmetry": "B1 (∥ a)", "relative_intensity": 2, "raman_active": true, "kinetic_energy": "Zn 37%, S 32%, Mg 30%"}, {"frequency_cm-1": 141, "symmetry": "A1 (∥ c)", "relative_intensity": 1, "raman_active": true, "kinetic_energy": "S 36%, Mg 34%, Zn 29%"}, {"frequency_cm-1": 156, "symmetry": "B2 (∥ b)", "relative_intensity": 0, "raman_active": true, "kinetic_energy": "Mg 40%, S 39%, Zn 21%"}, {"frequency_cm-1": 186, "symmetry": "A2", "relative_intensity": null, "raman_active": true, "kinetic_energy": "S 41%, Zn 34%, Mg 24%"}, {"frequency_cm-1": 189, "symmetry": "B1 (∥ a)", "relative_intensity": 0, "raman_active": true, "kinetic_energy": "S 43%, Zn 35%, Mg 22%"}, {"frequency_cm-1": 222, "symmetry": "A2", "relative_intensity": null, "raman_active": true, "kinetic_energy": "S 53%, Mg 31%, Zn 16%"}, {"frequency_cm-1": 229, "symmetry": "A1 (∥ c)", "relative_intensity": 7, "raman_active": true, "kinetic_energy": "Zn 45%, S 29%, Mg 26%", "motion": "stretches Zn–S"}, {"frequency_cm-1": 231, "symmetry": "B2 (∥ b)", "relative_intensity": 11, "raman_active": true, "kinetic_energy": "Zn 43%, Mg 32%, S 25%", "motion": "stretches Zn–S"}, {"frequency_cm-1": 236, "symmetry": "B1 (∥ a)", "relative_intensity": 0, "raman_active": true, "kinetic_energy": "S 38%, Zn 34%, Mg 28%"}, {"frequency_cm-1": 245, "symmetry": "B2 (∥ b)", "relative_intensity": 1, "raman_active": true, "kinetic_energy": "Mg 35%, Zn 33%, S 32%", "motion": "stretches Zn–S"}, {"frequency_cm-1": 271, "symmetry": "B2 (∥ b)", "relative_intensity": 2, "raman_active": true, "kinetic_energy": "S 97%", "motion": "stretches Mg–S"}, {"frequency_cm-1": 279, "symmetry": "A1 (∥ c)", "relative_intensity": 0, "raman_active": true, "kinetic_energy": "S 88%", "motion": "stretches Zn–S"}, {"frequency_cm-1": 283, "symmetry": "A2", "relative_intensity": null, "raman_active": true, "kinetic_energy": "S 80%, Zn 20%", "motion": "stretches Zn–S"}, {"frequency_cm-1": 289, "symmetry": "B1 (∥ a)", "relative_intensity": 8, "raman_active": true, "kinetic_energy": "S 79%, Zn 18%", "motion": "stretches Zn–S"}, {"frequency_cm-1": 289, "symmetry": "A1 (∥ c)", "relative_intensity": 0, "raman_active": true, "kinetic_energy": "S 89%", "motion": "stretches Zn–S"}, {"frequency_cm-1": 292, "symmetry": "B1 (∥ a)", "relative_intensity": 80, "raman_active": true, "kinetic_energy": "S 71%, Zn 16%", "motion": "stretches Zn–S"}, {"frequency_cm-1": 294, "symmetry": "A1 (∥ c)", "relative_intensity": 100, "raman_active": true, "kinetic_energy": "S 70%, Zn 16%", "motion": "stretches Zn–S"}, {"frequency_cm-1": 296, "symmetry": "A2", "relative_intensity": null, "raman_active": true, "kinetic_energy": "S 74%, Zn 16%", "motion": "stretches Zn–S"}, {"frequency_cm-1": 299, "symmetry": "B2 (∥ b)", "relative_intensity": 50, "raman_active": true, "kinetic_energy": "S 77%", "motion": "stretches Zn–S"}, {"frequency_cm-1": 304, "symmetry": "A2", "relative_intensity": null, "raman_active": true, "kinetic_energy": "S 82%", "motion": "stretches Zn–S"}, {"frequency_cm-1": 308, "symmetry": "B2 (∥ b)", "relative_intensity": 5, "raman_active": true, "kinetic_energy": "S 94%", "motion": "stretches Zn–S"}, {"frequency_cm-1": 316, "symmetry": "B1 (∥ a)", "relative_intensity": 0, "raman_active": true, "kinetic_energy": "S 93%", "motion": "stretches Zn–S"}, {"frequency_cm-1": 332, "symmetry": "A1 (∥ c)", "relative_intensity": 32, "raman_active": true, "kinetic_energy": "Mg 51%, S 48%", "motion": "stretches Mg–S"}, {"frequency_cm-1": 337, "symmetry": "B1 (∥ a)", "relative_intensity": 6, "raman_active": true, "kinetic_energy": "Mg 59%, S 41%", "motion": "stretches Mg–S"}, {"frequency_cm-1": 337, "symmetry": "A2", "relative_intensity": null, "raman_active": true, "kinetic_energy": "S 53%, Mg 46%", "motion": "stretches Mg–S"}, {"frequency_cm-1": 338, "symmetry": "B2 (∥ b)", "relative_intensity": 67, "raman_active": true, "kinetic_energy": "S 53%, Mg 45%", "motion": "stretches Mg–S"}, {"frequency_cm-1": 339, "symmetry": "A1 (∥ c)", "relative_intensity": 27, "raman_active": true, "kinetic_energy": "S 53%, Mg 47%", "motion": "stretches Mg–S"}, {"frequency_cm-1": 347, "symmetry": "B1 (∥ a)", "relative_intensity": 17, "raman_active": true, "kinetic_energy": "Mg 54%, S 46%", "motion": "stretches Mg–S"}, {"frequency_cm-1": 347, "symmetry": "A2", "relative_intensity": null, "raman_active": true, "kinetic_energy": "Mg 54%, S 46%", "motion": "stretches Mg–S"}, {"frequency_cm-1": 347, "symmetry": "B2 (∥ b)", "relative_intensity": 13, "raman_active": true, "kinetic_energy": "S 54%, Mg 46%", "motion": "stretches Mg–S"}, {"frequency_cm-1": 349, "symmetry": "A1 (∥ c)", "relative_intensity": 0, "raman_active": true, "kinetic_energy": "Mg 51%, S 48%", "motion": "stretches Mg–S"}, {"frequency_cm-1": 351, "symmetry": "B2 (∥ b)", "relative_intensity": 8, "raman_active": true, "kinetic_energy": "Mg 53%, S 47%", "motion": "stretches Mg–S"}, {"frequency_cm-1": 358, "symmetry": "B1 (∥ a)", "relative_intensity": 39, "raman_active": true, "kinetic_energy": "S 55%, Mg 44%", "motion": "stretches Mg–S"}, {"frequency_cm-1": 363, "symmetry": "A2", "relative_intensity": null, "raman_active": true, "kinetic_energy": "Mg 50%, S 49%", "motion": "stretches Mg–S"}]}, "ground_state": {"method": "r²SCAN", "program": "dft", "energy_above_hull_meV_per_atom": 23, "magnetic_order": "none"}, "notes_on_the_results": {"notes": ["The Born charges, as means over directions and each element's atoms, are 1.95 for Mg, 1.95 for Zn and −1.95 for S."]}, "run_times": {"this_property": ["r²SCAN DFPT Γ-point phonons, permittivity and Born charges with their ground state (16 atoms, 36 k-points, further k-points of its own for the field's response): 67 s on 16 vCPUs (AMD EPYC)."]}}